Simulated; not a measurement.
{"material": "amorphous La₀.₇Zn₀.₃O₁.₁₆N₀.₁₃ on GaN", "family": "amorphous insulators on GaN and silicon carbide", "design": {"channel": "GaN", "host": "La", "guest": "Zn", "share": 0.3, "nitrogen": 0.1}, "what": "one periodic stack of amorphous La₀.₇Zn₀.₃O₁.₁₆N₀.₁₃ and GaN(0001), with two interfaces", "formula": "Ga120La33Zn14H18N127O62", "method": "Quenched from the melt with the learned potential PET-MAD, and partly relaxed in r²SCAN with the channel's inner planes held. The barriers use this stack's line-up, HSE06 edges for the channel, and dielectric-dependent PBE0 edges for the vibrating glass. The channel is two mirrored halves, whose backs are capped with hydrogen and face each other across a gap.", "check_against_measurements": {"summary": "Barriers for holes were compared with 18 photoemission values from three groups, mostly of simple oxides on GaN. A change of insulator within one group's values was 0.63 eV off, against 1.03 eV for predicting no change, but among the metal oxides alone it was hardly better than predicting no change. Barriers for electrons failed the same check (1.6 eV off, no better than no change), and oxynitrides, the interface's own dipole and the other properties are unchecked.", "properties": {"barrier for holes": {"bar": "missed, with an error in a change of 0.63 eV, where 0.5 was allowed and predicting no change gives 1.03", "least_change_taken_as_resolved": "0.65 eV"}}, "failed": {"barrier for electrons": "an error in a change of 1.63 eV, against a bar of 0.50 and 1.60 for predicting no change"}}, "known_limit": "Against 12 measured cases on GaN and SiC, ten of this method's conduction edges were within about 0.8 eV, as often high as low. MgO's was about 3 eV too low, and that of an oxide of Al and Ti 1.5 eV too high. So a change in the barrier for electrons between insulators was no better than predicting none.", "caveats": ["By our own rule, a cell is partly crystallised if its cations' strongest Bragg peak is over half a perfect crystal's. Glassy ones have 0.15 to 0.4 of it, and some lie between.", "The hybrid's gaps of these glasses can miss those of real films by about 2 eV either way. Silica's is 9.9 eV against a measured 8.9 (Afanas'ev and Stesmans, 2000), and MgO's barriers on GaN are 2.3 eV for holes and 0.1 for electrons, against a measured 1.2 and 2.8 (Supardan and colleagues, 2019)."], "against_photoemission": "This very pair wasn't compared. In the check's La₂O₃ on GaN, the barrier for holes is 0.97 eV below one group's measured value. Nitrogen moves the valence edge, and this design may miss by another amount.", "quench_ps": 13.8, "partly_crystallised": false, "strongest_bragg_peak_of_the_cations": 0.255, "barriers_ev": {"electrons": 1.126, "holes": -0.474}, "r2scan_gap_at_one_k_point_ev": 0.051, "largest_force_left_ev_angstrom": 0.69, "structure_from_learned_potential": {"lattice_angstrom": [[9.567, 5.524, 0.0], [-9.567, 5.524, 0.0], [0.0, 0.0, 49.041]], "sites_fractional": [["Ga", 0.9988, 0.5052, 0.5736], ["Ga", 0.1735, 0.8411, 0.5738], ["Ga", 0.0024, 0.0002, 0.5643], ["Ga", 0.1651, 0.335, 0.5724], ["Ga", 0.3344, 0.6726, 0.574], ["Ga", 0.3363, 0.1787, 0.5733], ["Ga", 0.5051, 0.5018, 0.5606], ["Ga", 0.662, 0.8278, 0.5739], ["Ga", 0.5039, 0.9995, 0.5719], ["Ga", 0.6676, 0.3335, 0.5723], ["Ga", 0.8337, 0.6632, 0.5735], ["Ga", 0.8336, 0.1698, 0.5648], ["N", 0.1687, 0.6703, 0.5599], ["N", 0.3394, 0.0101, 0.56], ["N", 0.1665, 0.1699, 0.5585], ["N", 0.3349, 0.503, 0.5593], ["N", 0.5015, 0.8322, 0.5589], ["N", 0.5032, 0.3338, 0.557], ["N", 0.6728, 0.6713, 0.5581], ["N", 0.8316, 0.9985, 0.5604], ["N", 0.6669, 0.167, 0.5579], ["N", 0.8322, 0.4998, 0.5587], ["N", 0.0008, 0.8321, 0.5595], ["N", 0.0006, 0.3375, 0.5589], ["Ga", 0.167, 0.6673, 0.5199], ["Ga", 0.3338, 0.0009, 0.5199], ["Ga", 0.1694, 0.1691, 0.5182], ["Ga", 0.3308, 0.5014, 0.5183], ["Ga", 0.4994, 0.8327, 0.5193], ["Ga", 0.5005, 0.3301, 0.5174], ["Ga", 0.671, 0.6704, 0.5179], ["Ga", 0.8313, 0.9984, 0.5178], ["Ga", 0.6644, 0.1666, 0.518], ["Ga", 0.8333, 0.4997, 0.5194], ["Ga", 0.0007, 0.8303, 0.5187], ["Ga", 0.0016, 0.3364, 0.5185], ["N", 0.0, 0.5, 0.5061], ["N", 0.1667, 0.8333, 0.5061], ["N", 0.0, 0.0, 0.5061], ["N", 0.1667, 0.3333, 0.5061], ["N", 0.3333, 0.6667, 0.5061], ["N", 0.3333, 0.1667, 0.5061], ["N", 0.5, 0.5, 0.5061], ["N", 0.6667, 0.8333, 0.5061], ["N", 0.5, 0.0, 0.5061], ["N", 0.6667, 0.3333, 0.5061], ["N", 0.8333, 0.6667, 0.5061], ["N", 0.8333, 0.1667, 0.5061], ["Ga", 0.0, 0.5, 0.4662], ["Ga", 0.1667, 0.8333, 0.4662], ["Ga", 0.0, 0.0, 0.4662], ["Ga", 0.1667, 0.3333, 0.4662], ["Ga", 0.3333, 0.6667, 0.4662], ["Ga", 0.3333, 0.1667, 0.4662], ["Ga", 0.5, 0.5, 0.4662], ["Ga", 0.6667, 0.8333, 0.4662], ["Ga", 0.5, 0.0, 0.4662], ["Ga", 0.6667, 0.3333, 0.4662], ["Ga", 0.8333, 0.6667, 0.4662], ["Ga", 0.8333, 0.1667, 0.4662], ["N", 0.1667, 0.6667, 0.4532], ["N", 0.3333, 1.0, 0.4532], ["N", 0.1667, 0.1667, 0.4532], ["N", 0.3333, 0.5, 0.4532], ["N", 0.5, 0.8333, 0.4532], ["N", 0.5, 0.3333, 0.4532], ["N", 0.6667, 0.6667, 0.4532], ["N", 0.8333, 1.0, 0.4532], ["N", 0.6667, 0.1667, 0.4532], ["N", 0.8333, 0.5, 0.4532], ["N", 0.0, 0.8333, 0.4532], ["N", 1.0, 0.3333, 0.4532], ["Ga", 0.1667, 0.6667, 0.4133], ["Ga", 0.3333, 1.0, 0.4133], ["Ga", 0.1667, 0.1667, 0.4133], ["Ga", 0.3333, 0.5, 0.4133], ["Ga", 0.5, 0.8333, 0.4133], ["Ga", 0.5, 0.3333, 0.4133], ["Ga", 0.6667, 0.6667, 0.4133], ["Ga", 0.8333, 1.0, 0.4133], ["Ga", 0.6667, 0.1667, 0.4133], ["Ga", 0.8333, 0.5, 0.4133], ["Ga", 0.0, 0.8333, 0.4133], ["Ga", 1.0, 0.3333, 0.4133], ["N", 0.0, 0.5, 0.4002], ["N", 0.1667, 0.8333, 0.4002], ["N", 0.0, 0.0, 0.4002], ["N", 0.1667, 0.3333, 0.4002], ["N", 0.3333, 0.6667, 0.4002], ["N", 0.3333, 0.1667, 0.4002], ["N", 0.5, 0.5, 0.4002], ["N", 0.6667, 0.8333, 0.4002], ["N", 0.5, 0.0, 0.4002], ["N", 0.6667, 0.3333, 0.4002], ["N", 0.8333, 0.6667, 0.4002], ["N", 0.8333, 0.1667, 0.4002], ["Ga", 0.0, 0.5, 0.3603], ["Ga", 0.1667, 0.8333, 0.3603], ["Ga", 0.0, 0.0, 0.3603], ["Ga", 0.1667, 0.3333, 0.3603], ["Ga", 0.3333, 0.6667, 0.3603], ["Ga", 0.3333, 0.1667, 0.3603], ["Ga", 0.5, 0.5, 0.3603], ["Ga", 0.6667, 0.8333, 0.3603], ["Ga", 0.5, 0.0, 0.3603], ["Ga", 0.6667, 0.3333, 0.3603], ["Ga", 0.8333, 0.6667, 0.3603], ["Ga", 0.8333, 0.1667, 0.3603], ["N", 0.1667, 0.6667, 0.3472], ["N", 0.3333, 1.0, 0.3472], ["N", 0.1667, 0.1667, 0.3472], ["N", 0.3333, 0.5, 0.3472], ["N", 0.5, 0.8333, 0.3472], ["N", 0.5, 0.3333, 0.3472], ["N", 0.6667, 0.6667, 0.3472], ["N", 0.8333, 1.0, 0.3472], ["N", 0.6667, 0.1667, 0.3472], ["N", 0.8333, 0.5, 0.3472], ["N", 0.0, 0.8333, 0.3472], ["N", 1.0, 0.3333, 0.3472], ["H", 0.3333, 1.0, 0.3264], ["H", 0.1667, 0.1667, 0.3264], ["H", 0.3333, 0.5, 0.3264], ["H", 0.5, 0.8333, 0.3264], ["H", 0.6667, 0.6667, 0.3264], ["H", 0.6667, 0.1667, 0.3264], ["H", 0.8333, 0.5, 0.3264], ["H", 0.0, 0.8333, 0.3264], ["H", 1.0, 0.3333, 0.3264], ["Ga", 0.9893, 0.4913, 0.9975], ["Ga", 0.1721, 0.831, 0.9974], ["Ga", 0.9949, 0.9914, 0.0066], ["Ga", 0.1701, 0.3289, 0.0002], ["Ga", 0.3198, 0.6541, 0.9996], ["Ga", 0.3315, 0.167, 0.0107], ["Ga", 0.5037, 0.5041, 1.0], ["Ga", 0.6509, 0.8236, 0.0008], ["Ga", 0.5046, 0.0013, 0.0079], ["Ga", 0.6641, 0.3354, 0.9987], ["Ga", 0.8392, 0.6846, 0.9971], ["Ga", 0.8428, 0.1567, 0.9967], ["N", 0.1568, 0.66, 0.0119], ["N", 0.3354, 0.9997, 0.0135], ["N", 0.1606, 0.1602, 0.0151], ["N", 0.3335, 0.4962, 0.0133], ["N", 0.4871, 0.8261, 0.0138], ["N", 0.4994, 0.3344, 0.0137], ["N", 0.6685, 0.6686, 0.0134], ["N", 0.8261, 0.9897, 0.014], ["N", 0.6755, 0.1689, 0.0108], ["N", 0.8284, 0.5057, 0.0107], ["N", 0.0099, 0.8333, 0.0136], ["N", 0.0005, 0.3283, 0.0115], ["Ga", 0.1648, 0.665, 0.0523], ["Ga", 0.3314, 0.9967, 0.0551], ["Ga", 0.1641, 0.1672, 0.0556], ["Ga", 0.3337, 0.4998, 0.0531], ["Ga", 0.4984, 0.8297, 0.0543], ["Ga", 0.5037, 0.3374, 0.0543], ["Ga", 0.6681, 0.6671, 0.0531], ["Ga", 0.8309, 0.9992, 0.054], ["Ga", 0.671, 0.17, 0.0533], ["Ga", 0.8341, 0.5023, 0.0517], ["Ga", 0.0006, 0.8308, 0.0537], ["Ga", 0.0001, 0.3336, 0.0521], ["N", 0.0, 0.5, 0.066], ["N", 0.1667, 0.8333, 0.066], ["N", 0.0, 0.0, 0.066], ["N", 0.1667, 0.3333, 0.066], ["N", 0.3333, 0.6667, 0.066], ["N", 0.3333, 0.1667, 0.066], ["N", 0.5, 0.5, 0.066], ["N", 0.6667, 0.8333, 0.066], ["N", 0.5, 0.0, 0.066], ["N", 0.6667, 0.3333, 0.066], ["N", 0.8333, 0.6667, 0.066], ["N", 0.8333, 0.1667, 0.066], ["Ga", 0.0, 0.5, 0.1059], ["Ga", 0.1667, 0.8333, 0.1059], ["Ga", 0.0, 0.0, 0.1059], ["Ga", 0.1667, 0.3333, 0.1059], ["Ga", 0.3333, 0.6667, 0.1059], ["Ga", 0.3333, 0.1667, 0.1059], ["Ga", 0.5, 0.5, 0.1059], ["Ga", 0.6667, 0.8333, 0.1059], ["Ga", 0.5, 0.0, 0.1059], ["Ga", 0.6667, 0.3333, 0.1059], ["Ga", 0.8333, 0.6667, 0.1059], ["Ga", 0.8333, 0.1667, 0.1059], ["N", 0.1667, 0.6667, 0.119], ["N", 0.3333, 1.0, 0.119], ["N", 0.1667, 0.1667, 0.119], ["N", 0.3333, 0.5, 0.119], ["N", 0.5, 0.8333, 0.119], ["N", 0.5, 0.3333, 0.119], ["N", 0.6667, 0.6667, 0.119], ["N", 0.8333, 1.0, 0.119], ["N", 0.6667, 0.1667, 0.119], ["N", 0.8333, 0.5, 0.119], ["N", 0.0, 0.8333, 0.119], ["N", 1.0, 0.3333, 0.119], ["Ga", 0.1667, 0.6667, 0.1589], ["Ga", 0.3333, 1.0, 0.1589], ["Ga", 0.1667, 0.1667, 0.1589], ["Ga", 0.3333, 0.5, 0.1589], ["Ga", 0.5, 0.8333, 0.1589], ["Ga", 0.5, 0.3333, 0.1589], ["Ga", 0.6667, 0.6667, 0.1589], ["Ga", 0.8333, 1.0, 0.1589], ["Ga", 0.6667, 0.1667, 0.1589], ["Ga", 0.8333, 0.5, 0.1589], ["Ga", 0.0, 0.8333, 0.1589], ["Ga", 1.0, 0.3333, 0.1589], ["N", 0.0, 0.5, 0.1719], ["N", 0.1667, 0.8333, 0.1719], ["N", 0.0, 0.0, 0.1719], ["N", 0.1667, 0.3333, 0.1719], ["N", 0.3333, 0.6667, 0.1719], ["N", 0.3333, 0.1667, 0.1719], ["N", 0.5, 0.5, 0.1719], ["N", 0.6667, 0.8333, 0.1719], ["N", 0.5, 0.0, 0.1719], ["N", 0.6667, 0.3333, 0.1719], ["N", 0.8333, 0.6667, 0.1719], ["N", 0.8333, 0.1667, 0.1719], ["Ga", 0.0, 0.5, 0.2118], ["Ga", 0.1667, 0.8333, 0.2118], ["Ga", 0.0, 0.0, 0.2118], ["Ga", 0.1667, 0.3333, 0.2118], ["Ga", 0.3333, 0.6667, 0.2118], ["Ga", 0.3333, 0.1667, 0.2118], ["Ga", 0.5, 0.5, 0.2118], ["Ga", 0.6667, 0.8333, 0.2118], ["Ga", 0.5, 0.0, 0.2118], ["Ga", 0.6667, 0.3333, 0.2118], ["Ga", 0.8333, 0.6667, 0.2118], ["Ga", 0.8333, 0.1667, 0.2118], ["N", 0.1667, 0.6667, 0.2249], ["N", 0.3333, 1.0, 0.2249], ["N", 0.1667, 0.1667, 0.2249], ["N", 0.3333, 0.5, 0.2249], ["N", 0.5, 0.8333, 0.2249], ["N", 0.5, 0.3333, 0.2249], ["N", 0.6667, 0.6667, 0.2249], ["N", 0.8333, 1.0, 0.2249], ["N", 0.6667, 0.1667, 0.2249], ["N", 0.8333, 0.5, 0.2249], ["N", 0.0, 0.8333, 0.2249], ["N", 1.0, 0.3333, 0.2249], ["H", 0.3333, 1.0, 0.2457], ["H", 0.1667, 0.1667, 0.2457], ["H", 0.3333, 0.5, 0.2457], ["H", 0.5, 0.8333, 0.2457], ["H", 0.6667, 0.6667, 0.2457], ["H", 0.6667, 0.1667, 0.2457], ["H", 0.8333, 0.5, 0.2457], ["H", 0.0, 0.8333, 0.2457], ["H", 1.0, 0.3333, 0.2457], ["La", 0.7104, 0.5482, 0.9357], ["O", 0.1353, 0.2407, 0.7802], ["O", 0.6042, 0.7777, 0.8359], ["O", 0.154, 0.3271, 0.7051], ["La", 0.2937, 0.7274, 0.7583], ["La", 0.3106, 0.3973, 0.7496], ["N", 0.8471, 0.4207, 0.9037], ["Zn", 0.7697, 0.2008, 0.7504], ["Zn", 0.8158, 0.8375, 0.7409], ["O", 0.9688, 0.7148, 0.6647], ["O", 0.5265, 0.5188, 0.9631], ["O", 0.9156, 0.0444, 0.7322], ["O", 0.5453, 0.8554, 0.6683], ["Zn", 0.8621, 0.6611, 0.6982], ["La", 0.2521, 0.2375, 0.8204], ["O", 0.5714, 0.8608, 0.8933], ["O", 0.3494, 0.6735, 0.6119], ["O", 0.275, 0.1638, 0.7294], ["O", 0.823, 0.6562, 0.6103], ["La", 0.8773, 0.5686, 0.8645], ["O", 0.6934, 0.621, 0.8919], ["O", 0.3557, 0.1547, 0.8574], ["N", 0.8345, 0.497, 0.7147], ["N", 0.7358, 0.3069, 0.8887], ["Zn", 0.368, 0.0147, 0.8277], ["O", 0.1415, 0.0761, 0.6792], ["O", 0.6714, 0.4915, 0.837], ["La", 0.4177, 0.0933, 0.6317], ["O", 0.6475, 0.3075, 0.6085], ["La", 0.0459, 0.4033, 0.7986], ["La", 0.0808, 0.5695, 0.9231], ["O", 0.136, 0.6643, 0.7987], ["O", 0.2368, 0.7045, 0.7084], ["O", 0.5733, 0.1186, 0.8248], ["O", 0.9854, 0.5119, 0.6101], ["O", 0.4326, 0.0178, 0.7155], ["La", 0.5753, 0.0721, 0.8736], ["O", 0.4928, 0.0606, 0.9226], ["Zn", 0.9564, 0.0892, 0.7713], ["O", 0.1643, 0.0298, 0.9196], ["O", 0.5306, 0.997, 0.6086], ["O", 0.3996, 0.4739, 0.8432], ["Zn", 0.4041, 0.8579, 0.6903], ["La", 0.1529, 0.6888, 0.6395], ["La", 0.4542, 0.8374, 0.9371], ["O", 0.2145, 0.865, 0.9608], ["O", 0.0194, 0.7919, 0.8427], ["La", 0.7515, 0.9948, 0.6935], ["O", 0.8346, 0.1725, 0.7832], ["O", 0.3197, 0.6439, 0.9089], ["O", 0.2966, 0.434, 0.6572], ["O", 0.1616, 0.8593, 0.7522], ["O", 0.2987, 0.6316, 0.9626], ["O", 0.8459, 0.8831, 0.7787], ["La", 0.1799, 0.912, 0.7025], ["Zn", 0.166, 0.7204, 0.8359], ["La", 0.6817, 0.3423, 0.8053], ["La", 0.5084, 0.3897, 0.872], ["La", 0.0525, 0.2779, 0.6484], ["O", 0.2969, 0.9038, 0.6634], ["La", 0.8237, 0.8036, 0.6442], ["O", 0.7914, 0.21, 0.7125], ["O", 0.4336, 0.6174, 0.7729], ["Zn", 0.6062, 0.606, 0.6942], ["O", 0.35, 0.2352, 0.6087], ["O", 0.5471, 0.2705, 0.6649], ["Zn", 0.0496, 0.8494, 0.9401], ["O", 0.0883, 0.2947, 0.8344], ["O", 0.474, 0.9372, 0.777], ["La", 0.6162, 0.2698, 0.7086], ["La", 0.7854, 0.4599, 0.6399], ["O", 0.8695, 0.0432, 0.6553], ["La", 0.9602, 0.3057, 0.8687], ["La", 0.6447, 0.9709, 0.8057], ["La", 0.366, 0.6656, 0.8637], ["O", 0.4426, 0.3461, 0.7891], ["O", 0.623, 0.5801, 0.6549], ["La", 0.0415, 0.464, 0.7093], ["O", 0.6226, 0.8329, 0.9638], ["N", 0.868, 0.7694, 0.9599], ["La", 0.7439, 0.8515, 0.8731], ["O", 0.6226, 0.313, 0.9616], ["O", 0.943, 0.4518, 0.961], ["Zn", 0.7924, 0.5234, 0.7492], ["O", 0.6384, 0.268, 0.758], ["O", 0.1924, 0.8665, 0.6101], ["N", 0.8573, 0.1096, 0.9589], ["N", 0.7756, 0.7778, 0.7041], ["La", 0.0206, 0.8039, 0.7914], ["O", 0.7783, 0.0632, 0.8583], ["O", 0.0919, 0.3505, 0.9129], ["La", 0.3659, 0.1504, 0.9433], ["La", 0.3355, 0.4697, 0.9349], ["Zn", 0.0879, 0.1332, 0.7138], ["La", 0.1821, 0.9316, 0.8785], ["La", 0.7511, 0.2405, 0.937], ["O", 0.2008, 0.2885, 0.9647], ["La", 0.3772, 0.0867, 0.7622], ["O", 0.9834, 0.4315, 0.6624], ["O", 0.4931, 0.4466, 0.7152], ["O", 0.6525, 0.7947, 0.6106], ["Zn", 0.0317, 0.2276, 0.9429], ["Zn", 0.5254, 0.8458, 0.629], ["O", 0.446, 0.3474, 0.9172], ["La", 0.3453, 0.2935, 0.6829], ["O", 0.1356, 0.4811, 0.754], ["O", 0.7889, 0.5824, 0.7831], ["N", 0.3395, 0.8668, 0.8535], ["O", 0.0277, 0.7348, 0.9053], ["La", 0.5716, 0.59, 0.8048], ["O", 0.1119, 0.5687, 0.8638], ["O", 0.8805, 0.4003, 0.8296], ["La", 0.4265, 0.5059, 0.6226], ["O", 0.1688, 0.3518, 0.6085], ["O", 0.2377, 0.0216, 0.8026], ["Zn", 0.8249, 0.9196, 0.9571]]}, "structure_after_r2scan": {"lattice_angstrom": [[9.567, 5.524, 0.0], [-9.567, 5.524, 0.0], [0.0, 0.0, 49.041]], "sites_fractional": [["Ga", 0.9984, 0.5053, 0.5737], ["Ga", 0.1719, 0.8407, 0.5744], ["Ga", 0.0023, 0.0001, 0.5695], ["Ga", 0.1644, 0.3336, 0.5728], ["Ga", 0.3345, 0.6727, 0.5741], ["Ga", 0.3356, 0.1789, 0.5736], ["Ga", 0.5048, 0.5016, 0.5612], ["Ga", 0.6621, 0.8285, 0.5737], ["Ga", 0.5034, 0.0001, 0.5727], ["Ga", 0.6675, 0.333, 0.5728], ["Ga", 0.8309, 0.6608, 0.574], ["Ga", 0.8335, 0.1696, 0.566], ["N", 0.1691, 0.6709, 0.5599], ["N", 0.3387, 0.0099, 0.5601], ["N", 0.1657, 0.1689, 0.5586], ["N", 0.3343, 0.5029, 0.5592], ["N", 0.5009, 0.8332, 0.5589], ["N", 0.5034, 0.3341, 0.5572], ["N", 0.6712, 0.671, 0.5577], ["N", 0.8314, 0.9985, 0.5599], ["N", 0.6667, 0.1663, 0.5581], ["N", 0.8312, 0.4986, 0.5585], ["N", 0.999, 0.8308, 0.5599], ["N", 0.0002, 0.3377, 0.559], ["Ga", 0.167, 0.6677, 0.5203], ["Ga", 0.3338, 0.001, 0.5204], ["Ga", 0.1675, 0.1674, 0.5191], ["Ga", 0.3308, 0.5013, 0.5188], ["Ga", 0.4996, 0.8332, 0.5197], ["Ga", 0.5004, 0.3303, 0.518], ["Ga", 0.6708, 0.6703, 0.5182], ["Ga", 0.8326, 0.9984, 0.5188], ["Ga", 0.6645, 0.1663, 0.5186], ["Ga", 0.8331, 0.4998, 0.5196], ["Ga", 0.0004, 0.8316, 0.5197], ["Ga", 0.0013, 0.3362, 0.5189], ["N", 0.0, 0.5, 0.5061], ["N", 0.1667, 0.8333, 0.5061], ["N", 0.0, 0.0, 0.5061], ["N", 0.1667, 0.3333, 0.5061], ["N", 0.3333, 0.6667, 0.5061], ["N", 0.3333, 0.1667, 0.5061], ["N", 0.5, 0.5, 0.5061], ["N", 0.6667, 0.8333, 0.5061], ["N", 0.5, 0.0, 0.5061], ["N", 0.6667, 0.3333, 0.5061], ["N", 0.8333, 0.6667, 0.5061], ["N", 0.8333, 0.1667, 0.5061], ["Ga", 0.0, 0.5, 0.4662], ["Ga", 0.1667, 0.8333, 0.4662], ["Ga", 0.0, 0.0, 0.4662], ["Ga", 0.1667, 0.3333, 0.4662], ["Ga", 0.3333, 0.6667, 0.4662], ["Ga", 0.3333, 0.1667, 0.4662], ["Ga", 0.5, 0.5, 0.4662], ["Ga", 0.6667, 0.8333, 0.4662], ["Ga", 0.5, 0.0, 0.4662], ["Ga", 0.6667, 0.3333, 0.4662], ["Ga", 0.8333, 0.6667, 0.4662], ["Ga", 0.8333, 0.1667, 0.4662], ["N", 0.1667, 0.6667, 0.4532], ["N", 0.3333, 1.0, 0.4532], ["N", 0.1667, 0.1667, 0.4532], ["N", 0.3333, 0.5, 0.4532], ["N", 0.5, 0.8333, 0.4532], ["N", 0.5, 0.3333, 0.4532], ["N", 0.6667, 0.6667, 0.4532], ["N", 0.8333, 1.0, 0.4532], ["N", 0.6667, 0.1667, 0.4532], ["N", 0.8333, 0.5, 0.4532], ["N", 0.0, 0.8333, 0.4532], ["N", 1.0, 0.3333, 0.4532], ["Ga", 0.1667, 0.6667, 0.4133], ["Ga", 0.3333, 1.0, 0.4133], ["Ga", 0.1667, 0.1667, 0.4133], ["Ga", 0.3333, 0.5, 0.4133], ["Ga", 0.5, 0.8333, 0.4133], ["Ga", 0.5, 0.3333, 0.4133], ["Ga", 0.6667, 0.6667, 0.4133], ["Ga", 0.8333, 1.0, 0.4133], ["Ga", 0.6667, 0.1667, 0.4133], ["Ga", 0.8333, 0.5, 0.4133], ["Ga", 0.0, 0.8333, 0.4133], ["Ga", 1.0, 0.3333, 0.4133], ["N", 0.0, 0.5, 0.4002], ["N", 0.1667, 0.8333, 0.4002], ["N", 0.0, 0.0, 0.4002], ["N", 0.1667, 0.3333, 0.4002], ["N", 0.3333, 0.6667, 0.4002], ["N", 0.3333, 0.1667, 0.4002], ["N", 0.5, 0.5, 0.4002], ["N", 0.6667, 0.8333, 0.4002], ["N", 0.5, 0.0, 0.4002], ["N", 0.6667, 0.3333, 0.4002], ["N", 0.8333, 0.6667, 0.4002], ["N", 0.8333, 0.1667, 0.4002], ["Ga", 0.0, 0.5, 0.3603], ["Ga", 0.1667, 0.8333, 0.3603], ["Ga", 0.0, 0.0, 0.3603], ["Ga", 0.1667, 0.3333, 0.3603], ["Ga", 0.3333, 0.6667, 0.3603], ["Ga", 0.3333, 0.1667, 0.3603], ["Ga", 0.5, 0.5, 0.3603], ["Ga", 0.6667, 0.8333, 0.3603], ["Ga", 0.5, 0.0, 0.3603], ["Ga", 0.6667, 0.3333, 0.3603], ["Ga", 0.8333, 0.6667, 0.3603], ["Ga", 0.8333, 0.1667, 0.3603], ["N", 0.1667, 0.6667, 0.3472], ["N", 0.3333, 1.0, 0.3472], ["N", 0.1667, 0.1667, 0.3472], ["N", 0.3333, 0.5, 0.3472], ["N", 0.5, 0.8333, 0.3472], ["N", 0.5, 0.3333, 0.3472], ["N", 0.6667, 0.6667, 0.3472], ["N", 0.8333, 1.0, 0.3472], ["N", 0.6667, 0.1667, 0.3472], ["N", 0.8333, 0.5, 0.3472], ["N", 0.0, 0.8333, 0.3472], ["N", 1.0, 0.3333, 0.3472], ["H", 0.3333, 1.0, 0.3264], ["H", 0.1667, 0.1667, 0.3264], ["H", 0.3333, 0.5, 0.3264], ["H", 0.5, 0.8333, 0.3264], ["H", 0.6667, 0.6667, 0.3264], ["H", 0.6667, 0.1667, 0.3264], ["H", 0.8333, 0.5, 0.3264], ["H", 0.0, 0.8333, 0.3264], ["H", 1.0, 0.3333, 0.3264], ["Ga", 0.9928, 0.4934, 0.9979], ["Ga", 0.1757, 0.8344, 0.9979], ["Ga", 0.9946, 0.9915, 0.0055], ["Ga", 0.1719, 0.331, 0.0002], ["Ga", 0.3256, 0.6604, 0.9988], ["Ga", 0.3305, 0.1662, 0.0127], ["Ga", 0.5041, 0.5046, 0.0001], ["Ga", 0.6486, 0.8232, 0.0007], ["Ga", 0.5071, 0.0067, 0.9927], ["Ga", 0.6665, 0.3333, 0.9995], ["Ga", 0.8404, 0.6851, 0.9978], ["Ga", 0.8404, 0.1574, 0.998], ["N", 0.1595, 0.6614, 0.0122], ["N", 0.3372, 0.003, 0.0132], ["N", 0.16, 0.1608, 0.0153], ["N", 0.3346, 0.4978, 0.0132], ["N", 0.4884, 0.8288, 0.0134], ["N", 0.4988, 0.3339, 0.0138], ["N", 0.6695, 0.6686, 0.0137], ["N", 0.8265, 0.9892, 0.0143], ["N", 0.6795, 0.1726, 0.0121], ["N", 0.8307, 0.5074, 0.0112], ["N", 0.0104, 0.8345, 0.014], ["N", 0.0038, 0.3304, 0.012], ["Ga", 0.1655, 0.665, 0.0519], ["Ga", 0.3344, 0.9951, 0.0532], ["Ga", 0.1632, 0.1668, 0.0553], ["Ga", 0.3339, 0.5011, 0.0526], ["Ga", 0.4978, 0.833, 0.0522], ["Ga", 0.5046, 0.3378, 0.0541], ["Ga", 0.6682, 0.6682, 0.0528], ["Ga", 0.8303, 0.9989, 0.0536], ["Ga", 0.6679, 0.1663, 0.0515], ["Ga", 0.8337, 0.502, 0.0515], ["Ga", 0.0013, 0.8313, 0.0534], ["Ga", 0.9994, 0.3331, 0.0519], ["N", 0.0, 0.5, 0.066], ["N", 0.1667, 0.8333, 0.066], ["N", 0.0, 0.0, 0.066], ["N", 0.1667, 0.3333, 0.066], ["N", 0.3333, 0.6667, 0.066], ["N", 0.3333, 0.1667, 0.066], ["N", 0.5, 0.5, 0.066], ["N", 0.6667, 0.8333, 0.066], ["N", 0.5, 0.0, 0.066], ["N", 0.6667, 0.3333, 0.066], ["N", 0.8333, 0.6667, 0.066], ["N", 0.8333, 0.1667, 0.066], ["Ga", 0.0, 0.5, 0.1059], ["Ga", 0.1667, 0.8333, 0.1059], ["Ga", 0.0, 0.0, 0.1059], ["Ga", 0.1667, 0.3333, 0.1059], ["Ga", 0.3333, 0.6667, 0.1059], ["Ga", 0.3333, 0.1667, 0.1059], ["Ga", 0.5, 0.5, 0.1059], ["Ga", 0.6667, 0.8333, 0.1059], ["Ga", 0.5, 0.0, 0.1059], ["Ga", 0.6667, 0.3333, 0.1059], ["Ga", 0.8333, 0.6667, 0.1059], ["Ga", 0.8333, 0.1667, 0.1059], ["N", 0.1667, 0.6667, 0.119], ["N", 0.3333, 1.0, 0.119], ["N", 0.1667, 0.1667, 0.119], ["N", 0.3333, 0.5, 0.119], ["N", 0.5, 0.8333, 0.119], ["N", 0.5, 0.3333, 0.119], ["N", 0.6667, 0.6667, 0.119], ["N", 0.8333, 1.0, 0.119], ["N", 0.6667, 0.1667, 0.119], ["N", 0.8333, 0.5, 0.119], ["N", 0.0, 0.8333, 0.119], ["N", 1.0, 0.3333, 0.119], ["Ga", 0.1667, 0.6667, 0.1589], ["Ga", 0.3333, 1.0, 0.1589], ["Ga", 0.1667, 0.1667, 0.1589], ["Ga", 0.3333, 0.5, 0.1589], ["Ga", 0.5, 0.8333, 0.1589], ["Ga", 0.5, 0.3333, 0.1589], ["Ga", 0.6667, 0.6667, 0.1589], ["Ga", 0.8333, 1.0, 0.1589], ["Ga", 0.6667, 0.1667, 0.1589], ["Ga", 0.8333, 0.5, 0.1589], ["Ga", 0.0, 0.8333, 0.1589], ["Ga", 1.0, 0.3333, 0.1589], ["N", 0.0, 0.5, 0.1719], ["N", 0.1667, 0.8333, 0.1719], ["N", 0.0, 0.0, 0.1719], ["N", 0.1667, 0.3333, 0.1719], ["N", 0.3333, 0.6667, 0.1719], ["N", 0.3333, 0.1667, 0.1719], ["N", 0.5, 0.5, 0.1719], ["N", 0.6667, 0.8333, 0.1719], ["N", 0.5, 0.0, 0.1719], ["N", 0.6667, 0.3333, 0.1719], ["N", 0.8333, 0.6667, 0.1719], ["N", 0.8333, 0.1667, 0.1719], ["Ga", 0.0, 0.5, 0.2118], ["Ga", 0.1667, 0.8333, 0.2118], ["Ga", 0.0, 0.0, 0.2118], ["Ga", 0.1667, 0.3333, 0.2118], ["Ga", 0.3333, 0.6667, 0.2118], ["Ga", 0.3333, 0.1667, 0.2118], ["Ga", 0.5, 0.5, 0.2118], ["Ga", 0.6667, 0.8333, 0.2118], ["Ga", 0.5, 0.0, 0.2118], ["Ga", 0.6667, 0.3333, 0.2118], ["Ga", 0.8333, 0.6667, 0.2118], ["Ga", 0.8333, 0.1667, 0.2118], ["N", 0.1667, 0.6667, 0.2249], ["N", 0.3333, 1.0, 0.2249], ["N", 0.1667, 0.1667, 0.2249], ["N", 0.3333, 0.5, 0.2249], ["N", 0.5, 0.8333, 0.2249], ["N", 0.5, 0.3333, 0.2249], ["N", 0.6667, 0.6667, 0.2249], ["N", 0.8333, 1.0, 0.2249], ["N", 0.6667, 0.1667, 0.2249], ["N", 0.8333, 0.5, 0.2249], ["N", 0.0, 0.8333, 0.2249], ["N", 1.0, 0.3333, 0.2249], ["H", 0.3333, 1.0, 0.2457], ["H", 0.1667, 0.1667, 0.2457], ["H", 0.3333, 0.5, 0.2457], ["H", 0.5, 0.8333, 0.2457], ["H", 0.6667, 0.6667, 0.2457], ["H", 0.6667, 0.1667, 0.2457], ["H", 0.8333, 0.5, 0.2457], ["H", 0.0, 0.8333, 0.2457], ["H", 1.0, 0.3333, 0.2457], ["La", 0.7123, 0.549, 0.936], ["O", 0.1487, 0.2447, 0.782], ["O", 0.6156, 0.7807, 0.8352], ["O", 0.1752, 0.3335, 0.7065], ["La", 0.3071, 0.7319, 0.7593], ["La", 0.3189, 0.3985, 0.7507], ["N", 0.8339, 0.4156, 0.9039], ["Zn", 0.7841, 0.2035, 0.7516], ["Zn", 0.8442, 0.8463, 0.7406], ["O", 0.9566, 0.698, 0.6603], ["O", 0.528, 0.5193, 0.9636], ["O", 0.9431, 0.0518, 0.7315], ["O", 0.5598, 0.844, 0.6681], ["Zn", 0.8831, 0.6663, 0.6969], ["La", 0.2659, 0.2447, 0.8222], ["O", 0.588, 0.8642, 0.8943], ["O", 0.3501, 0.675, 0.6117], ["O", 0.3076, 0.1688, 0.7285], ["O", 0.7928, 0.6372, 0.6098], ["La", 0.8953, 0.5855, 0.8646], ["O", 0.7041, 0.6249, 0.8925], ["O", 0.3579, 0.1537, 0.8588], ["N", 0.8431, 0.4988, 0.7141], ["N", 0.7367, 0.2962, 0.8903], ["Zn", 0.3767, 0.0183, 0.8292], ["O", 0.1824, 0.0981, 0.6775], ["O", 0.6908, 0.5014, 0.8373], ["La", 0.4087, 0.0902, 0.6332], ["O", 0.6456, 0.3024, 0.6087], ["La", 0.0634, 0.4116, 0.7991], ["La", 0.0937, 0.574, 0.9243], ["O", 0.1505, 0.6702, 0.7994], ["O", 0.2448, 0.7054, 0.7091], ["O", 0.5814, 0.1286, 0.8252], ["O", 0.983, 0.519, 0.6097], ["O", 0.4609, 0.0116, 0.7145], ["La", 0.5842, 0.0653, 0.8737], ["O", 0.4654, 0.0431, 0.9178], ["Zn", 0.9731, 0.0957, 0.7708], ["O", 0.162, 0.0334, 0.9213], ["O", 0.5236, 0.9958, 0.6094], ["O", 0.4218, 0.4758, 0.8455], ["Zn", 0.4139, 0.841, 0.6895], ["La", 0.153, 0.6818, 0.64], ["La", 0.4641, 0.8376, 0.9369], ["O", 0.2052, 0.8589, 0.961], ["O", 0.0397, 0.8034, 0.8441], ["La", 0.7589, 0.993, 0.6952], ["O", 0.8512, 0.1775, 0.7841], ["O", 0.3294, 0.6376, 0.9089], ["O", 0.3022, 0.4461, 0.657], ["O", 0.1851, 0.8719, 0.7532], ["O", 0.298, 0.6284, 0.962], ["O", 0.8689, 0.89, 0.7783], ["La", 0.2189, 0.9328, 0.7046], ["Zn", 0.1812, 0.7293, 0.8368], ["La", 0.7011, 0.3517, 0.8056], ["La", 0.529, 0.3852, 0.8729], ["La", 0.0634, 0.2727, 0.6497], ["O", 0.3092, 0.8947, 0.6633], ["La", 0.8151, 0.7964, 0.6443], ["O", 0.8093, 0.2114, 0.7138], ["O", 0.4293, 0.6091, 0.776], ["Zn", 0.6271, 0.6178, 0.6967], ["O", 0.3511, 0.2379, 0.6087], ["O", 0.5531, 0.2653, 0.6658], ["Zn", 0.0469, 0.8494, 0.9402], ["O", 0.1176, 0.3233, 0.8368], ["O", 0.4884, 0.9422, 0.7779], ["La", 0.6266, 0.2613, 0.7095], ["La", 0.7834, 0.4544, 0.6408], ["O", 0.88, 0.0393, 0.657], ["La", 0.9679, 0.3102, 0.8688], ["La", 0.6595, 0.9802, 0.8073], ["La", 0.374, 0.6594, 0.8636], ["O", 0.4567, 0.344, 0.7909], ["O", 0.6141, 0.5695, 0.6571], ["La", 0.0513, 0.4644, 0.7098], ["O", 0.629, 0.8252, 0.9633], ["N", 0.8705, 0.7698, 0.9611], ["La", 0.7556, 0.851, 0.8724], ["O", 0.6303, 0.3194, 0.9625], ["O", 0.9494, 0.454, 0.9617], ["Zn", 0.7972, 0.5274, 0.7483], ["O", 0.6548, 0.272, 0.7585], ["O", 0.1905, 0.8663, 0.6106], ["N", 0.8623, 0.1119, 0.9603], ["N", 0.7991, 0.7869, 0.7038], ["La", 0.0366, 0.8105, 0.7916], ["O", 0.793, 0.0655, 0.8568], ["O", 0.0905, 0.348, 0.9139], ["La", 0.3702, 0.1386, 0.9441], ["La", 0.3386, 0.4618, 0.9345], ["Zn", 0.1098, 0.137, 0.7114], ["La", 0.2007, 0.9361, 0.8813], ["La", 0.7528, 0.2377, 0.9391], ["O", 0.2044, 0.2869, 0.9655], ["La", 0.3966, 0.0977, 0.7658], ["O", 0.9924, 0.4275, 0.6623], ["O", 0.5112, 0.4651, 0.7185], ["O", 0.6524, 0.7983, 0.6103], ["Zn", 0.0359, 0.2231, 0.9434], ["Zn", 0.5258, 0.848, 0.6295], ["O", 0.459, 0.349, 0.9181], ["La", 0.3771, 0.3241, 0.6837], ["O", 0.1438, 0.4844, 0.7541], ["O", 0.8004, 0.5878, 0.7826], ["N", 0.3584, 0.8706, 0.8542], ["O", 0.034, 0.7355, 0.9066], ["La", 0.584, 0.5917, 0.8054], ["O", 0.1221, 0.5799, 0.8663], ["O", 0.8985, 0.4079, 0.8305], ["La", 0.4303, 0.5094, 0.6228], ["O", 0.1656, 0.3525, 0.6087], ["O", 0.2485, 0.0266, 0.804], ["Zn", 0.8305, 0.9222, 0.9579]]}, "definitions": "The barrier for holes is the channel's valence edge less the insulator's, and that for electrons is the insulator's conduction edge less the channel's. By our own rule, the glass's valence edge passes over one filled level for every 20 anions, which in oxides usually puts it 0.2 to 0.7 eV under the highest, and with nitrogen can put it further. Its conduction edge passes over up to as many empty levels that are spread over fewer than ten atoms.", "run_times": ["r²SCAN and HSE06 on the channel's crystal (4 atoms): 11 s on 16 vCPUs (Intel Xeon).", "melt, quench and vibrations of the glass with PET-MAD, 6 runs (98 atoms): 1,803 to 2,011 s each on 4 vCPUs (AMD EPYC).", "r²SCAN relaxation of the glass in the DFT code, 6 runs (98 atoms): 229 to 930 s each on 16 vCPUs (AMD EPYC, Intel Xeon).", "levels of the glass in the DFT code, once with HSE06 and twice with dielectric-dependent PBE0, 6 runs (98 atoms): 443 to 724 s each on 16 vCPUs (AMD EPYC, Intel Xeon).", "melt and quench of the insulator on the channel with PET-MAD, 10 runs (284 atoms): 761 to 2,189 s each on 16 vCPUs (AMD EPYC, Intel Xeon).", "r²SCAN relaxation of the stack in the DFT code, 10 runs (374 atoms): 537 to 1,206 s each on 16 vCPUs (AMD EPYC, Intel Xeon)."]}